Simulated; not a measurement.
{"formula": "K2NaLiS2", "space_group": "Ibam", "property": "electric field gradients and quadrupole couplings", "method": {"name": "r²SCAN", "program": "dft", "known_error": "In our tests on 74 crystals, 83 quadrupole couplings of various elements lay typically 10% from the measured ones, and within 25% four times in five, though small ones can be far off."}, "notes": ["The gradients are for atoms at rest. Vzz is the tensor's principal value of largest size. A coupling is the size of eQVzz/h, for the isotope's tabulated quadrupole moment Q (Stone, IAEA, INDC(NDS)-0833, 2021).", "The remaining notes are on the crystal's structure and ground state.", "The gap in r²SCAN is typically 20 to 30% too narrow, by our tests."], "structure": {"cell": {"a": 6.369, "b": 14.194, "c": 6.288}, "sites": [["K", "8j", 0.2451, 0.3268, 0], ["Na", "4a", 0, 0, 0.25], ["Li", "4b", 0.5, 0, 0.25], ["S", "8j", 0.2284, 0.6008, 0]], "relaxed_in": "r²SCAN", "starting_structure": "a calculated one from the Alexandria database"}, "values": {"sites": {"K": {"Vzz_1e21_V_per_m2": 1.06, "asymmetry": 0.5, "isotope": "39K", "quadrupole_coupling_size_MHz": 1.54, "highest_NQR_line_MHz": 0.802}, "Na": {"Vzz_1e21_V_per_m2": -0.63, "asymmetry": 0.77, "Vzz_axis": "along a", "isotope": "23Na", "quadrupole_coupling_size_MHz": 1.59, "highest_NQR_line_MHz": 0.869}, "Li": {"Vzz_1e21_V_per_m2": -0.041, "asymmetry": 0.28, "isotope": "7Li", "quadrupole_coupling_size_MHz": 0.039, "highest_NQR_line_MHz": 0.02}, "S": {"Vzz_1e21_V_per_m2": 1.06, "asymmetry": 0.37, "isotope": "33S", "quadrupole_coupling_size_MHz": 1.78, "highest_NQR_line_MHz": 0.911}}}, "ground_state": {"method": "r²SCAN", "program": "dft", "energy_above_hull_meV_per_atom": 16, "magnetic_order": "none"}, "run_times": {"this_property": ["r²SCAN single point with electric field gradients (12 atoms, 147 k-points): 12 s on 4 vCPUs (Intel Xeon)."]}}